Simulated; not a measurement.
{"formula": "CuNiRhF6", "space_group": "P4_2nm", "property": "Bader charges", "method": {"name": "r²SCAN+U (U = 2.4 eV on Ni), with Bader's analysis of the density", "program": "our DFT code", "known_error": "In our tests on over 100 crystals, our DFT code's and VASP's mean charges of an element differed by 0.01 e in the median, and by about 0.3 e at most, in perchlorates, where our DFT code's match a calculation with all the electrons."}, "notes": ["A Bader charge is not an oxidation state: in a salt it's usually smaller, and in an alloy it also counts how the atoms share the space.", "Our own script averages the atoms' charges, and gives any maximum of the density on a bond between two like atoms of a non-metal or metalloid to those atoms.", "The remaining notes are on the crystal's structure and ground state.", "r²SCAN+U can choose the wrong magnetic order, or give one to a crystal that really has none."], "caution": "The crystal's structure or ground state is in some doubt; see the notes after the results.", "structure": {"cell": {"a": 4.704, "c": 9.607}, "sites": [["Cu", "2a", 0, 0, 0], ["Ni", "2a", 0, 0, 0.3334], ["Rh", "2a", 0, 0, 0.667], ["F", "4c", 0.1939, 0.1939, 0.5005], ["F", "4c", 0.197, 0.197, 0.1717], ["F", "4c", 0.2007, 0.2007, 0.8299]], "relaxed_in": "r²SCAN+U (U = 2.4 eV on Ni)", "starting_structure": "a calculated one from the Alexandria database"}, "values": {"mean_charges_e": {"Cu": 1.14, "Ni": 1.5, "Rh": 1.51, "F": -0.69}, "mean_basin_volumes_Å3": {"Cu": 10.1, "Ni": 9.1, "Rh": 13.1, "F": 12.3}}, "ground_state": {"method": "r²SCAN+U", "program": "our DFT code", "energy_above_hull_meV_per_atom": 100, "magnetic_order": "ferrimagnetic"}, "notes_on_the_results": {"notes": ["The remaining notes are on the crystal's structure and ground state.", "The crystal has moments on Cu, which has no U, and in our tests on such compounds so narrow a gap in r²SCAN+U was typically a seventh of HSE06's."]}, "run_times": {"this_property": ["Our DFT code, r²SCAN+U single point with Bader charges (18 atoms, 200 k-points, spin-polarised): 2.6 min on 4 vCPUs (AMD EPYC)."]}}